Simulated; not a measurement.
{"formula": "Ba3Fe2O5Br2", "space_group": "I2_13", "property": "phonon spectrum", "method": {"name": "harmonic phonons by finite displacements in r²SCAN+U", "program": "Our DFT code for the forces and phonopy 4.13 for the interpolation, with our own scripts for the force constants and sums", "known_error": "In our tests of r²SCAN, 11 of 136 crystals with a measured structure had an imaginary mode, and in 7 crystals whose lowest mode was at 20i to 73i cm⁻¹, VASP's lay within 9 cm⁻¹ of it."}, "notes": ["The force constants are from frozen waves at 3 distinct wavevectors, on a superlattice that is at least 17 Å across.", "The LO–TO splitting is from Born charges and ε∞ found by perturbation theory in our DFT code with PBEsol+U, on the crystal as relaxed in PBEsol+U, with a U of 3.5 eV on Fe, so the longitudinal modes and the highest frequency are less sure than the rest.", "The zone's boundary is listed only where a wave doubles the cell.", "The dispersion's lines are in the reciprocal axes of the conventional cell, and run from Γ up to the wave that doubles the primitive cell. A point with * is interpolated, which is least sure for the lowest branches, and can make a real mode imaginary. At ζ = 0 the longitudinal modes have their shift for that direction.", "A negative frequency is an imaginary one.", "The remaining notes are on the crystal's structure and ground state.", "In our tests on oxides, the gap in r²SCAN with a U missed measured ones by 0.5 eV on average, and was about as often too wide as too narrow.", "r²SCAN+U can choose the wrong magnetic order, or give one to a crystal that really has none."], "caution": "Some of these results are doubtful; see the notes after them.", "values": {"has_imaginary_modes": true, "most_imaginary_frequency_cm-1": -19, "most_imaginary_at": "H", "highest_frequency_cm-1": 762, "optical_frequencies_at_gamma_cm-1": [35, 35, 35, 56, 56, 56, 79, 79, 79, 79, 80, 80, 90, 90, 90, 98, 98, 98, 102, 102, 103, 103, 103, 105, 112, 112, 112, 127, 127, 127, 150, 150, 150, 166, 166, 166, 168, 214, 214, 215, 215, 215, 253, 253, 253, 271, 271, 271, 310, 310, 310, 324, 324, 326, 366, 366, 366, 392, 392, 607, 607, 607, 643, 649, 649, 649, 756, 756, 756], "frequencies_at_zone_boundary_cm-1": {"H": [-19, -19, 43, 56, 56, 56, 58, 58, 64, 64, 64, 80, 88, 88, 88, 92, 92, 92, 101, 101, 101, 104, 104, 111, 111, 111, 115, 118, 118, 122, 122, 122, 124, 139, 139, 139, 182, 182, 182, 187, 187, 187, 195, 195, 236, 236, 236, 264, 275, 275, 299, 299, 299, 314, 314, 314, 368, 368, 368, 387, 387, 387, 601, 619, 619, 619, 648, 648, 741, 741, 741, 762], "N": [38, 40, 41, 45, 48, 54, 56, 59, 63, 70, 70, 71, 82, 83, 84, 86, 87, 92, 93, 98, 103, 104, 108, 108, 109, 109, 112, 114, 117, 119, 124, 129, 133, 136, 142, 150, 161, 174, 178, 187, 191, 193, 209, 214, 219, 226, 251, 256, 276, 284, 294, 302, 312, 319, 320, 321, 345, 369, 374, 382, 383, 387, 606, 612, 617, 630, 649, 650, 715, 742, 756, 761]}, "dispersion_cm-1": {"(ζ, 0, 0)": {"ζ = 0": [0, 0, 0, 35, 35, 41, 56, 56, 57, 79, 79, 79, 79, 80, 80, 90, 90, 91, 98, 98, 99, 102, 102, 103, 103, 105, 111, 112, 112, 120, 127, 127, 129, 150, 150, 153, 166, 166, 168, 174, 214, 214, 215, 215, 217, 253, 253, 254, 271, 271, 274, 310, 310, 324, 324, 326, 338, 366, 366, 371, 392, 392, 607, 607, 614, 643, 649, 649, 692, 756, 756, 756], "ζ = 1/2*": [24, 27, 31, 46, 49, 50, 60, 63, 65, 67, 70, 74, 80, 81, 85, 87, 88, 96, 99, 99, 101, 102, 105, 105, 109, 110, 113, 114, 116, 122, 123, 126, 131, 135, 148, 153, 161, 172, 174, 180, 195, 201, 208, 210, 223, 241, 248, 257, 269, 279, 293, 298, 312, 317, 319, 320, 354, 367, 375, 376, 385, 392, 604, 614, 615, 632, 649, 649, 713, 746, 754, 761], "ζ = 1": [-19, -19, 43, 56, 56, 56, 58, 58, 64, 64, 64, 80, 88, 88, 88, 92, 92, 92, 101, 101, 101, 104, 104, 111, 111, 111, 115, 118, 118, 122, 122, 122, 124, 139, 139, 139, 182, 182, 182, 187, 187, 187, 195, 195, 236, 236, 236, 264, 275, 275, 299, 299, 299, 314, 314, 314, 368, 368, 368, 387, 387, 387, 601, 619, 619, 619, 648, 648, 741, 741, 741, 762]}, "(ζ, ζ, 0)": {"ζ = 0": [0, 0, 0, 35, 35, 41, 56, 56, 57, 79, 79, 79, 79, 80, 80, 90, 90, 91, 98, 98, 99, 102, 102, 103, 103, 105, 111, 112, 112, 120, 127, 127, 129, 150, 150, 153, 166, 166, 168, 174, 214, 214, 215, 215, 217, 253, 253, 254, 271, 271, 274, 310, 310, 324, 324, 326, 338, 366, 366, 371, 392, 392, 607, 607, 614, 643, 649, 649, 692, 756, 756, 756], "ζ = 1/4*": [24, 28, 39, 39, 45, 47, 55, 59, 63, 68, 71, 76, 78, 82, 85, 86, 88, 90, 97, 99, 100, 102, 104, 107, 107, 109, 110, 113, 116, 120, 124, 128, 130, 142, 148, 154, 163, 167, 174, 178, 199, 208, 211, 216, 220, 238, 251, 255, 272, 275, 291, 304, 312, 321, 322, 323, 343, 367, 371, 375, 389, 390, 606, 610, 615, 636, 649, 650, 703, 749, 756, 759], "ζ = 1/2": [38, 40, 41, 45, 48, 54, 56, 59, 63, 70, 70, 71, 82, 83, 84, 86, 87, 92, 93, 98, 103, 104, 108, 108, 109, 109, 112, 114, 117, 119, 124, 129, 133, 136, 142, 150, 161, 174, 178, 187, 191, 193, 209, 214, 219, 226, 251, 256, 276, 284, 294, 302, 312, 319, 320, 321, 345, 369, 374, 382, 383, 387, 606, 612, 617, 630, 649, 650, 715, 742, 756, 761]}, "(ζ, ζ, ζ)": {"ζ = 0": [0, 0, 0, 35, 35, 41, 56, 56, 57, 79, 79, 79, 79, 80, 80, 90, 90, 91, 98, 98, 99, 102, 102, 103, 103, 105, 111, 112, 112, 120, 127, 127, 129, 150, 150, 153, 166, 166, 168, 174, 214, 214, 215, 215, 217, 253, 253, 254, 271, 271, 274, 310, 310, 324, 324, 326, 338, 366, 366, 371, 392, 392, 607, 607, 614, 643, 649, 649, 692, 756, 756, 756], "ζ = 1/2*": [44, 44, 45, 45, 53, 53, 56, 56, 69, 69, 74, 74, 84, 84, 84, 84, 89, 89, 97, 97, 100, 100, 106, 106, 111, 111, 114, 114, 114, 114, 128, 128, 136, 136, 139, 139, 174, 174, 182, 182, 198, 198, 203, 203, 216, 216, 250, 250, 296, 296, 300, 300, 308, 308, 321, 321, 354, 354, 381, 381, 384, 384, 610, 610, 622, 622, 650, 650, 727, 727, 760, 760], "ζ = 1": [-19, -19, 43, 56, 56, 56, 58, 58, 64, 64, 64, 80, 88, 88, 88, 92, 92, 92, 101, 101, 101, 104, 104, 111, 111, 111, 115, 118, 118, 122, 122, 122, 124, 139, 139, 139, 182, 182, 182, 187, 187, 187, 195, 195, 236, 236, 236, 264, 275, 275, 299, 299, 299, 314, 314, 314, 368, 368, 368, 387, 387, 387, 601, 619, 619, 619, 648, 648, 741, 741, 741, 762]}}, "density_of_states": {"bin_width_cm-1": 40, "percent_of_modes": [3, 14, 24, 9, 8, 6, 5, 8, 3, 7, 0, 0, 0, 0, 0, 6, 3, 1, 3, 1], "percent_imaginary": 0.1}, "mean_frequency_cm-1": null, "zero_point_energy_meV_per_atom": null, "vibrational_entropy_J_per_K_mol_atoms": null, "isochoric_heat_capacity_J_per_K_mol_atoms": null}, "structure": {"cell": {"a": 10.095}, "sites": [["Ba", "12b", 0.4039, 0, 0.25], ["Fe", "8a", 0.095, 0.095, 0.095], ["O", "8a", 0.4896, 0.4896, 0.4896], ["O", "12b", 0.1367, 0, 0.25], ["Br", "8a", 0.3087, 0.3087, 0.3087]], "relaxed_in": "r²SCAN+U (U = 2.5 eV on Fe)", "starting_structure": "a measured one from the Crystallography Open Database"}, "ground_state": {"method": "r²SCAN+U", "program": "our DFT code", "energy_above_hull_meV_per_atom": 0, "magnetic_order": "antiferromagnetic"}, "notes_on_the_results": {"notes": ["There are imaginary modes at 1 of the 3 wavevectors that were calculated. The lowest calculated mode is 19i cm⁻¹ at H. It has 59% of its kinetic energy on Ba, 22% on Br and 16% on O. O moves furthest. So the crystal would probably distort at 0 K, unless zero-point motion prevents it. Heat can make such a structure stable, which harmonic phonons can't show.", "The optical frequencies at Γ are without the shift of the longitudinal modes, which takes none above the highest.", "The sums over the modes don't count as values, since they need every mode to be real. With every imaginary mode taken as a real one of the same size, the sums over the zone give a mean frequency of 238 cm⁻¹, a zero-point energy of 44.2 meV per atom, and at 298 K an entropy of 32.0 and a heat capacity of 21.5 J/(K·mol of atoms). The lowest gap in the spectrum runs from 326 to 338 cm⁻¹.", "The forces are those of its calculated antiferromagnetic order at 0 K."]}, "run_times": {"this_property": ["Our DFT code, r²SCAN+U single point, 58 runs (spin-polarised): from 21 s (48 atoms, 16 k-points) to 80 s (96 atoms, 8 k-points) on 16 vCPUs (AMD EPYC), summing to 51 min.", "Our DFT code, PBEsol+U single point, 2 runs (48 atoms, spin-polarised): 14 s (3×3×3 k-mesh) and 23 s (54 k-points) on 16 vCPUs (AMD EPYC).", "Our DFT code, PBEsol+U relaxation (48 atoms, 3×3×3 k-mesh, spin-polarised, 5 steps): 21 s on 16 vCPUs (AMD EPYC).", "Our DFT code, PBEsol+U single point with band energies, 2 runs (48 atoms, 54 k-points, spin-polarised): 28 s (bands at 2 k-points) and 57 s (bands at 18 k-points) on 16 vCPUs (AMD EPYC).", "Our DFT code, PBEsol+U DFPT permittivity and Born charges with their ground state (48 atoms, 3×3×3 k-mesh, further k-points of its own for the field's response, spin-polarised): 84 s on 16 vCPUs (AMD EPYC).", "phonopy, phonon spectrum and thermal properties from given force constants (24 atoms): 3 s on 4 vCPUs (AMD EPYC).", "phonopy, phonon density of states from given force constants (24 atoms): 2 s on 4 vCPUs (AMD EPYC).", "phonopy, phonon dispersion from given force constants (24 atoms): 2 s on 4 vCPUs (AMD EPYC).", "Together these used 15 vCPU-hours."]}}